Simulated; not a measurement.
{"material": "amorphous SiO₂/largely crystalline HfO₂ with an oxide layer of 75% Al and 25% Sc", "family": "dipole layers between amorphous silica and largely crystalline hafnia", "design": {"dopant": "Sc", "codopant": "Al", "share": 75}, "added_cations_1e14_per_cm2": {"Al": 5.44, "Sc": 1.81}, "method": "Learned potentials made this structure. NEP89 quenched the two films, and PET-MAD relaxed them, and then, with every mass set to 25 u, melted the middle of the stack at 5000 K, held it at 3200 K for 4.5 ps, cooled it to 1400 K in 9 ps and then to 100 K, and relaxed it. r²SCAN at 500 eV (PAW, Γ point, dipole correction) then relaxed it for up to 12 steps, towards 0.12 eV/Å. Atoms tagged 0 stayed where the potentials put them, and those tagged 2 moved as one body. The undoped stacks' and crystalline oxides' values were calculated beforehand in the DFT code, with the same PAW files. A threshold shift is the vacuum step of a blank, which is the same stack with a layer of HfO₂, less this stack's.", "check_against_measurements": "This method missed its check: for six elements, differences between mean shifts were 0.32 V off, where 0.25 was allowed and predicting no change gives 0.44. That supports a large change's direction, and not its size. The other quantities are unchecked. Measured with Al alone, in other stacks: +40 mV for each 10¹⁴/cm² (Suarez-Segovia et al., IEEE Electron Device Letters), and +0.12 V for 0.56 nm of its oxide (Zheng et al., IEEE Transactions on Electron Devices, 2022). Measured with Sc alone, in other stacks: −0.05 V for a whole film of its oxide, with fixed charge taken out (Adachi et al., ECS Transactions 11(4), 157, 2007).", "limits": "There is no silicon channel, gate metal or fixed charge, and the layer was put at the interface by hand. The potentials have no explicit long-range electrostatics. PET-MAD's energies favour large dipoles more than r²SCAN's do, so it probably exaggerates differences between layers. The slab's free faces can set its gap. The melt's height is fixed by an assumed volume for each oxide, which the added thickness mostly repeats.", "note": "This is one small glass. Its step scatters from glass to glass by 0.6 to 1.2 V, depending on the layer, so only the mean of many is a prediction. A state's shares are as the DFT code divides it among the atoms, and another division would give other shares.", "zero_of_the_shifts": "The blank only adds HfO₂ to HfO₂, which should shift nothing, yet its vacuum step lies 0.26 ± 0.05 V from that of the stack with no layer, for an unknown cause. So the zero of these shifts is unsure by about that much, and those from the blank were mostly more negative than the measured ones.", "threshold_shift_of_all_cells_V": {"mean": 0.098, "standard_error": 0.076, "cells": 128, "mean_from_the_stack_with_no_layer": 0.363}, "r2SCAN": {"vacuum_step_hafnia_less_silica_eV": -0.617, "slab_gap_eV": 3.57, "highest_filled_state_shares": {"O": 0.95, "Si": 0.0, "Hf": 0.05, "Sc": 0.0, "Al": 0.0}, "lowest_empty_state_shares": {"O": 0.21, "Si": 0.02, "Hf": 0.01, "Sc": 0.74, "Al": 0.02}, "threshold_shift_V": -0.765, "largest_force_left_eV_per_angstrom": 0.217, "dopants": {"Al": {"effective_coordination_number": 4.18, "oxygen_bond_angstrom": 1.792, "share_of_its_oxygens_on_Si": 0.55, "share_of_its_oxygens_on_Hf": 0.55}, "Sc": {"effective_coordination_number": 4.4, "oxygen_bond_angstrom": 2.056, "share_of_its_oxygens_on_Si": 0.9, "share_of_its_oxygens_on_Hf": 0.4}}, "Si_O_Si_bridges": 38, "oxygens_on_one_Si": 20, "O_O_bonds": 0}, "structure_from_the_learned_potentials": {"cell_angstrom": [10.5, 10.5, 29.0], "elements": "O O O O O O O O Si O Si O O O Si O Si O O Si O Si O O Si Si Si O O O Si O O O Si O Si O O O Si O O O O O O O O Si Si Si Si O Si O O O O Si O O Si O Si O Si O O O Si Si Hf O O Hf Hf O O O O Hf O O O O O Hf O Hf O O O O Hf O O Hf O Hf O Hf O O O O O O Hf O O O O Hf Hf Hf O Hf O O Hf O O O Hf O Hf O O O Hf Hf O O Hf O Hf O O O Hf O Hf O O O O O O O O Sc O Al Al Sc Al O Al Al O O Al O", "tags": "00101010110110110010100000011110010101010110100010100010111100111010101121212222121221211112112121121212221122221211212211212212212211211112121111111111111111111111", "positions_angstrom": [[5.346, 7.885, 5.753], [6.791, 5.822, 6.154], [6.225, 10.243, 10.705], [0.037, 2.566, 6.969], [5.599, 5.207, 11.87], [3.437, 4.273, 8.388], [6.319, 7.577, 10.185], [1.665, 0.792, 6.001], [2.712, 7.39, 10.733], [7.592, 1.943, 10.63], [1.586, 2.216, 6.763], [7.16, 5.04, 9.953], [9.046, 1.101, 12.863], [2.336, 8.826, 7.499], [7.437, 0.496, 9.836], [4.108, 2.906, 10.305], [7.77, 0.373, 6.602], [4.191, 5.452, 6.129], [7.372, 1.566, 15.349], [1.474, 7.513, 7.976], [3.95, 10.203, 11.933], [8.383, 5.905, 6.423], [7.542, 0.557, 8.197], [5.347, 9.317, 7.949], [9.937, 8.491, 6.213], [5.214, 8.133, 9.064], [2.143, 9.734, 6.138], [0.594, 4.444, 12.314], [5.252, 8.196, 15.801], [3.902, 8.21, 9.997], [9.008, 1.368, 11.29], [5.153, 6.782, 8.149], [8.458, 3.424, 8.288], [10.206, 2.349, 10.918], [2.932, 2.97, 9.203], [2.203, 8.265, 12.016], [5.375, 6.476, 6.552], [5.892, 0.902, 13.23], [8.534, 5.994, 8.048], [3.057, 5.904, 11.386], [9.028, 3.075, 6.79], [4.564, 2.561, 17.924], [9.824, 4.842, 10.085], [8.937, 9.77, 6.303], [7.829, 8.434, 15.076], [9.098, 7.178, 5.676], [3.725, 9.862, 5.697], [1.899, 6.135, 7.196], [8.904, 10.471, 10.402], [8.52, 4.809, 9.159], [5.537, 10.184, 12.224], [2.922, 4.879, 6.957], [5.168, 9.394, 6.321], [10.449, 7.977, 7.668], [6.383, 8.116, 14.544], [0.84, 8.941, 5.434], [5.916, 8.875, 13.173], [1.672, 3.604, 10.021], [2.736, 9.766, 14.217], [3.67, 3.453, 14.392], [6.382, 10.398, 5.888], [2.355, 1.893, 8.149], [0.327, 3.827, 10.852], [1.34, 0.34, 12.421], [5.894, 1.398, 14.786], [8.192, 1.866, 6.094], [2.531, 9.792, 12.62], [2.261, 3.598, 6.165], [1.599, 7.238, 9.568], [8.988, 4.465, 5.939], [1.288, 6.817, 16.007], [6.703, 6.198, 10.968], [3.929, 2.473, 23.141], [10.116, 10.33, 15.254], [2.64, 4.226, 23.511], [5.593, 4.314, 18.24], [1.263, 4.225, 22.041], [0.141, 9.475, 21.744], [7.921, 5.968, 21.55], [7.916, 9.47, 21.55], [4.107, 4.464, 19.596], [3.926, 9.473, 23.141], [1.13, 6.725, 17.657], [5.394, 5.974, 21.743], [5.08, 7.723, 23.562], [6.751, 4.171, 19.925], [2.667, 9.473, 21.558], [5.375, 0.681, 18.144], [10.208, 2.658, 15.031], [0.168, 1.039, 13.937], [4.131, 9.484, 17.837], [7.885, 7.722, 23.502], [6.798, 0.803, 19.726], [6.675, 9.459, 17.913], [1.263, 7.726, 22.043], [6.984, 6.022, 18.065], [2.635, 0.723, 23.512], [2.856, 9.425, 19.485], [9.336, 0.817, 19.009], [3.931, 5.973, 23.139], [9.34, 8.925, 17.613], [6.514, 4.224, 22.036], [4.73, 5.939, 17.204], [10.326, 7.726, 23.566], [5.082, 4.224, 23.563], [2.637, 7.726, 23.514], [2.389, 2.744, 15.048], [1.544, 4.204, 20.004], [9.174, 9.473, 23.134], [2.671, 5.977, 21.557], [0.144, 2.475, 21.745], [5.39, 9.475, 21.746], [3.942, 0.748, 19.539], [9.176, 2.474, 23.134], [5.595, 7.671, 18.176], [8.407, 3.245, 15.786], [5.077, 0.724, 23.565], [2.819, 2.691, 19.27], [7.884, 0.726, 23.499], [10.324, 0.724, 23.563], [1.053, 3.612, 16.467], [6.759, 7.826, 19.881], [7.887, 4.226, 23.511], [3.96, 7.506, 19.334], [6.507, 0.725, 22.033], [7.918, 2.482, 21.55], [8.119, 9.436, 19.277], [0.146, 5.976, 21.75], [10.328, 4.222, 23.565], [1.516, 0.735, 19.992], [1.261, 0.725, 22.041], [9.176, 5.972, 23.136], [9.723, 4.137, 17.008], [2.824, 7.387, 15.715], [6.51, 7.725, 22.033], [9.362, 7.607, 19.59], [2.553, 5.816, 19.267], [1.286, 9.564, 18.121], [9.308, 4.2, 19.634], [2.669, 2.471, 21.559], [8.31, 5.881, 19.561], [5.391, 2.475, 21.745], [8.226, 2.586, 19.44], [1.184, 5.386, 15.218], [3.722, 5.063, 14.687], [1.486, 7.737, 19.908], [5.91, 6.525, 14.369], [1.365, 2.007, 17.789], [3.303, 3.653, 12.796], [5.051, 0.501, 15.89], [7.683, 6.424, 12.216], [1.97, 5.299, 13.26], [7.238, 2.978, 17.68], [0.259, 8.062, 18.522], [6.826, 5.407, 13.356], [3.634, 9.454, 15.847], [4.396, 6.434, 15.552], [2.413, 4.387, 17.721], [0.537, 0.653, 18.541], [4.102, 4.322, 11.369], [5.116, 2.845, 14.708], [0.13, 7.738, 15.466], [9.364, 8.877, 15.821], [7.634, 4.379, 14.44]]}, "structure_after_r2SCAN": {"cell_angstrom": [10.5, 10.5, 29.0], "elements": "O O O O O O O O Si O Si O O O Si O Si O O Si O Si O O Si Si Si O O O Si O O O Si O Si O O O Si O O O O O O O O Si Si Si Si O Si O O O O Si O O Si O Si O Si O O O Si Si Hf O O Hf Hf O O O O Hf O O O O O Hf O Hf O O O O Hf O O Hf O Hf O Hf O O O O O O Hf O O O O Hf Hf Hf O Hf O O Hf O O O Hf O Hf O O O Hf Hf O O Hf O Hf O O O Hf O Hf O O O O O O O O Sc O Al Al Sc Al O Al Al O O Al O", "tags": "00101010110110110010100000011110010101010110100010100010111100111010101121212222121221211112112121121212221122221211212211212212212211211112121111111111111111111111", "positions_angstrom": [[5.346, 7.885, 5.753], [6.791, 5.822, 6.154], [6.116, 10.258, 10.525], [0.037, 2.566, 6.969], [5.59, 5.262, 11.853], [3.437, 4.273, 8.388], [6.326, 7.585, 10.17], [1.665, 0.792, 6.001], [2.708, 7.447, 10.706], [7.567, 1.921, 10.652], [1.586, 2.216, 6.763], [7.174, 5.036, 9.974], [9.173, 1.167, 12.844], [2.336, 8.826, 7.499], [7.42, 0.506, 9.818], [4.122, 2.914, 10.291], [7.77, 0.373, 6.602], [4.191, 5.452, 6.129], [7.27, 1.535, 15.098], [1.474, 7.513, 7.976], [3.822, 10.305, 11.823], [8.383, 5.905, 6.423], [7.542, 0.557, 8.197], [5.347, 9.317, 7.949], [9.937, 8.491, 6.213], [5.214, 8.133, 9.064], [2.143, 9.734, 6.138], [0.561, 4.477, 12.248], [5.114, 8.436, 15.527], [3.901, 8.256, 9.982], [9.02, 1.362, 11.273], [5.153, 6.782, 8.149], [8.458, 3.424, 8.288], [10.139, 2.396, 10.785], [2.932, 2.97, 9.203], [2.195, 8.301, 12.01], [5.375, 6.476, 6.552], [5.836, 1.002, 12.946], [8.534, 5.994, 8.048], [3.072, 5.965, 11.313], [9.028, 3.075, 6.79], [4.568, 2.888, 17.575], [9.852, 4.898, 10.028], [8.937, 9.77, 6.303], [7.744, 8.677, 14.827], [9.098, 7.178, 5.676], [3.725, 9.862, 5.697], [1.899, 6.135, 7.196], [8.856, 10.45, 10.414], [8.52, 4.809, 9.159], [5.419, 10.248, 12.023], [2.922, 4.879, 6.957], [5.168, 9.394, 6.321], [10.449, 7.977, 7.668], [6.302, 8.277, 14.347], [0.84, 8.941, 5.434], [5.788, 8.932, 12.943], [1.679, 3.621, 10.005], [2.33, 10.199, 14.054], [3.664, 3.606, 14.236], [6.382, 10.398, 5.888], [2.355, 1.893, 8.149], [0.311, 3.844, 10.795], [1.161, 0.37, 12.004], [5.797, 1.52, 14.479], [8.192, 1.866, 6.094], [2.363, 9.919, 12.43], [2.261, 3.598, 6.165], [1.582, 7.275, 9.568], [8.988, 4.465, 5.939], [1.167, 7.037, 15.694], [6.715, 6.218, 10.96], [4.009, 2.823, 22.771], [10.087, 10.638, 15.193], [2.72, 4.576, 23.141], [5.639, 4.625, 17.915], [1.343, 4.575, 21.672], [0.221, 9.825, 21.375], [8.001, 6.318, 21.181], [7.995, 9.82, 21.18], [4.168, 4.753, 19.274], [4.005, 9.823, 22.772], [1.054, 6.996, 17.332], [5.474, 6.324, 21.374], [5.16, 8.073, 23.192], [6.852, 4.514, 19.518], [2.747, 9.823, 21.189], [5.438, 1.037, 17.845], [10.292, 2.879, 14.681], [0.402, 1.145, 13.818], [4.138, 9.798, 17.515], [7.965, 8.072, 23.133], [6.88, 1.137, 19.355], [6.68, 9.802, 17.565], [1.342, 8.076, 21.673], [6.952, 6.382, 17.641], [2.714, 1.073, 23.143], [2.888, 9.747, 19.147], [9.416, 1.07, 18.689], [4.011, 6.323, 22.769], [9.318, 9.12, 17.305], [6.594, 4.575, 21.666], [4.546, 6.275, 17.048], [10.406, 8.076, 23.196], [5.162, 4.574, 23.194], [2.717, 8.076, 23.145], [2.425, 2.836, 14.902], [1.619, 4.529, 19.641], [9.254, 9.823, 22.764], [2.751, 6.327, 21.188], [0.224, 2.826, 21.375], [5.47, 9.825, 21.376], [4.047, 1.064, 19.245], [9.256, 2.824, 22.765], [5.587, 8.03, 17.863], [8.427, 3.068, 15.512], [5.157, 1.074, 23.196], [2.905, 2.981, 18.956], [7.964, 1.076, 23.129], [10.404, 1.074, 23.193], [1.071, 3.69, 16.251], [6.811, 8.143, 19.513], [7.967, 4.577, 23.142], [4.016, 7.875, 19.083], [6.587, 1.075, 21.664], [7.998, 2.832, 21.181], [8.151, 9.829, 18.939], [0.226, 6.326, 21.38], [10.408, 4.573, 23.195], [1.577, 1.031, 19.621], [1.341, 1.075, 21.671], [9.256, 6.322, 22.767], [9.695, 3.364, 17.103], [2.701, 7.6, 15.321], [6.59, 8.075, 21.663], [9.42, 8.017, 19.376], [2.653, 6.124, 18.902], [1.318, 9.83, 17.736], [9.362, 4.762, 19.194], [2.749, 2.821, 21.189], [8.28, 6.361, 19.199], [5.471, 2.825, 21.376], [8.45, 3.04, 18.912], [1.042, 5.544, 15.031], [3.67, 5.206, 14.563], [1.55, 8.059, 19.54], [5.891, 6.653, 14.296], [1.615, 2.141, 17.431], [3.22, 3.77, 12.672], [4.861, 0.704, 15.524], [7.693, 6.465, 12.203], [1.908, 5.434, 13.119], [7.154, 3.178, 17.309], [0.275, 8.368, 18.23], [6.824, 5.483, 13.36], [3.465, 9.712, 15.624], [4.278, 6.659, 15.356], [2.378, 4.64, 17.381], [0.597, 0.919, 18.17], [4.105, 4.384, 11.291], [5.152, 3.029, 14.394], [0.021, 7.942, 15.088], [9.306, 9.12, 15.539], [7.652, 4.459, 14.434]]}, "run_times": ["melt and quench of 2 cells with the learned potential PET-MAD, 64 runs (164 atoms): 2,439 to 7,395 s each on 4 vCPUs (AMD EPYC, Intel Xeon).", "r²SCAN relaxation, 128 runs (164 atoms): 96 to 941 s each on 16 vCPUs (AMD EPYC, Intel Xeon).", "HSE06 single point, 4 runs (164 atoms): 360 to 808 s each on 16 vCPUs (AMD EPYC, Intel Xeon)."]}